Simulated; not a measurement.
{"material": "amorphous C₅₆Si₃₅H₉ at 2.384 g/cm³", "family": "covalent amorphous films", "design": {"base": "C", "second": "Si", "second_percent": 35, "third": "H", "third_percent": 9, "fourth": null, "fourth_percent": 0, "packing": 91}, "nominal_atomic_percent": {"C": 56.0, "H": 9.0, "Si": 35.0}, "method": "One cell of this glass, which learned potentials quenched from the melt and DFT then relaxed. One cell's values scatter about the glass's. Springs hindered gas molecules from forming while it was hot, and where there is Si they also hinder any O from bonding to C or H. The density is an input. So fast a quench leaves far more dangling bonds than a real film has, and the composition may really crystallise or unmix. VASP then calculated the cells in r²SCAN+rVV10 at one k-point, without spin. A cell counts as relaxed if no force is over 0.15 eV/Å. A learned potential proposes how the ions follow a strain or a field, and directions in which it slides are pinned. That can leave one cell's modulus a fifth too high. The moduli are Voigt's averages, an upper bound. Neighbours are counted within 0.4 Å of the sum of their covalent radii but not across four-membered rings, and their means are over the atoms other than hydrogen. The mean bond length averages each kind of bond's median, and leaves out bonds to hydrogen. The formation energy is from the elements' crystals and molecules, whose runs had their own cutoff and k-meshes, with no correction. The electrons' responses are plain r²SCAN's. The spectrum is of independent electrons on a finer mesh, with the empty bands raised by HSE06's shift. The index is at 633 nm, from ε∞ in a finite field, with that spectrum's dispersion. A defect's absorption can pull a cell's index below √ε∞.", "check_against_measurements": {"summary": "Against measurements on deposited films, at their measured densities, this method's mean error, and its root-mean-square error in a change, were: Young's modulus 15% high and 31% (9 cases, and 4 with no value); index 31% high and 76% (10 cases, and 7 with no value); dielectric constant κ 4% low and 23% (13 cases, and 1 with no value). Over amorphous materials of all sorts, they were 1% high and 2% for 50 bond lengths, and 1% high and 13% for 53 coordination numbers. The index did no better than predicting no change. No formation energy or thermal conductivity was compared.", "properties": {"Young's modulus": {"bar": "missed, with an error in a change of 31%, against a bar of 22% and 143% for predicting no change", "least_change_taken_as_resolved": "37%"}, "dielectric constant κ": {"bar": "missed, with an error in a change of 23%, against a bar of 15% and 40% for predicting no change", "least_change_taken_as_resolved": "27%"}, "mean bond length": {"bar": "missed, with an error in a change of 2.7% among films, against a bar of 2% and 22% for predicting no change", "least_change_taken_as_resolved": "4%"}, "mean coordination number": {"bar": "missed, with an error in a change of 13% (15% among films), against a bar of 10% and 69% for predicting no change", "least_change_taken_as_resolved": "17%"}}, "failed": {"refractive index": "an error in a change of 76%, against a bar of 3.5% and 18% for predicting no change"}}, "atoms_in_the_cell": {"C": 61, "H": 10, "Si": 38}, "density_g_per_cm3": 2.384, "youngs_modulus_gpa": 217.787, "mean_coordination": 3.838, "mean_bond_length_angstrom": 1.841, "formation_energy_ev_per_atom": 0.32, "pressure_gpa": -5.0, "bulk_modulus_gpa": 111.106, "shear_modulus_gpa": 92.809, "failures": [], "structure_from_the_learned_potential": {"cubic_cell_side_angstrom": 10.803, "positions_angstrom": {"C": [[10.007, 0.441, 10.707], [3.133, 2.268, 1.386], [6.921, 6.056, 8.871], [5.457, 7.936, 5.922], [7.737, 9.308, 0.813], [3.385, 10.611, 10.13], [4.531, 3.705, 2.958], [5.842, 6.114, 8.04], [1.097, 2.421, 5.525], [10.236, 3.135, 10.671], [4.893, 9.818, 1.689], [1.743, 10.118, 1.721], [6.313, 7.123, 3.515], [3.51, 6.953, 3.176], [0.677, 9.905, 4.58], [2.766, 7.659, 0.207], [2.528, 3.728, 1.206], [1.819, 2.266, 9.44], [1.901, 4.342, 2.565], [3.62, 4.884, 0.939], [4.51, 5.613, 8.614], [0.863, 7.395, 2.814], [9.453, 4.486, 2.372], [6.295, 4.321, 1.13], [2.596, 6.492, 6.069], [4.553, 2.352, 1.993], [7.235, 3.479, 4.234], [6.159, 9.793, 9.308], [8.558, 6.265, 0.615], [3.732, 3.309, 7.1], [4.426, 0.316, 4.181], [1.083, 1.663, 6.752], [0.288, 1.788, 2.55], [6.795, 0.797, 5.942], [7.566, 10.006, 8.716], [10.403, 7.319, 3.262], [10.676, 1.369, 7.468], [3.055, 4.065, 3.594], [8.505, 9.009, 5.419], [5.532, 7.085, 0.501], [4.333, 2.707, 5.787], [10.592, 8.419, 0.106], [6.018, 8.314, 4.453], [5.004, 5.406, 5.641], [2.94, 0.83, 4.079], [7.294, 1.542, 0.409], [4.905, 4.737, 1.864], [7.961, 1.826, 1.744], [9.452, 1.246, 6.652], [3.28, 8.328, 3.892], [7.531, 8.687, 4.227], [7.654, 7.237, 3.516], [9.562, 1.623, 5.102], [3.862, 0.288, 7.266], [5.877, 6.464, 6.412], [2.936, 9.901, 6.719], [7.273, 0.895, 2.861], [4.797, 2.366, 9.758], [10.581, 2.935, 5.006], [9.697, 10.016, 2.724], [0.714, 5.525, 10.676]], "H": [[7.9, 6.312, 8.461], [8.162, 9.078, 8.813], [7.901, 4.103, 4.837], [1.515, 6.598, 6.166], [10.184, 3.687, 5.705], [6.931, 6.352, 6.144], [5.862, 8.671, 6.63], [8.712, 1.931, 7.098], [2.256, 9.576, 7.518], [8.542, 8.116, 6.06]], "Si": [[9.882, 4.891, 0.451], [5.013, 0.943, 5.877], [3.22, 1.559, 10.441], [1.901, 0.009, 5.458], [7.71, 3.643, 2.381], [3.174, 9.495, 0.684], [3.527, 8.217, 5.813], [5.093, 6.537, 2.286], [4.62, 3.695, 8.672], [0.008, 1.649, 9.431], [5.463, 3.821, 4.703], [10.785, 9.96, 1.024], [1.698, 9.026, 3.251], [2.016, 1.06, 2.378], [10.422, 0.54, 3.785], [2.189, 6.229, 1.975], [8.098, 0.066, 10.403], [9.98, 8.912, 4.245], [1.266, 3.766, 10.566], [3.638, 5.234, 6.972], [8.998, 6.291, 2.591], [2.805, 2.593, 4.721], [5.841, 2.617, 0.414], [6.849, 5.845, 0.027], [8.001, 10.588, 6.77], [7.666, 1.658, 4.592], [4.725, 9.374, 3.542], [5.353, 0.768, 2.566], [2.643, 1.882, 7.767], [8.935, 7.998, 0.335], [9.805, 1.824, 1.123], [4.665, 10.682, 8.925], [3.99, 6.325, 10.504], [7.91, 9.919, 2.624], [3.458, 5.728, 4.539], [5.987, 8.995, 0.304], [0.131, 3.56, 3.165], [1.062, 7.253, 10.649]]}}, "structure_relaxed_by_dft": {"cubic_cell_side_angstrom": 10.803, "positions_angstrom": {"C": [[10.023, 0.417, 10.704], [3.108, 2.225, 1.458], [6.914, 5.965, 8.864], [5.456, 7.922, 5.919], [7.758, 9.295, 0.781], [3.431, 10.633, 10.161], [4.545, 3.699, 2.949], [5.842, 6.148, 8.019], [1.116, 2.49, 5.516], [10.228, 3.095, 10.637], [4.903, 9.797, 1.709], [1.746, 10.109, 1.75], [6.27, 7.054, 3.526], [3.486, 6.965, 3.175], [0.646, 9.959, 4.605], [2.744, 7.538, 0.337], [2.551, 3.694, 1.153], [1.812, 2.228, 9.425], [2.012, 4.426, 2.446], [3.881, 4.424, 0.553], [4.454, 5.767, 8.584], [0.805, 7.457, 2.874], [9.482, 4.492, 2.318], [6.395, 4.364, 1.226], [2.555, 6.476, 6.029], [4.556, 2.329, 2.051], [7.251, 3.48, 4.236], [6.15, 9.722, 9.278], [8.584, 6.28, 0.579], [3.838, 3.286, 7.146], [4.417, 0.287, 4.205], [1.117, 1.665, 6.721], [0.298, 1.81, 2.55], [6.795, 0.823, 5.95], [7.577, 9.977, 8.711], [10.344, 7.334, 3.331], [10.698, 1.36, 7.449], [3.088, 4.081, 3.538], [8.461, 9.015, 5.412], [5.539, 7.072, 0.482], [4.343, 2.711, 5.799], [10.624, 8.417, 0.065], [5.994, 8.256, 4.447], [5.0, 5.405, 5.656], [2.939, 0.818, 4.126], [7.25, 1.517, 0.37], [4.946, 4.673, 1.813], [7.95, 1.835, 1.712], [9.466, 1.26, 6.633], [3.26, 8.344, 3.913], [7.505, 8.625, 4.218], [7.618, 7.208, 3.505], [9.572, 1.653, 5.094], [3.87, 0.263, 7.272], [5.889, 6.472, 6.413], [2.916, 9.873, 6.738], [7.249, 0.871, 2.843], [4.42, 3.235, 10.309], [10.6, 2.996, 4.993], [9.684, 10.044, 2.713], [0.653, 5.478, 10.494]], "H": [[7.914, 6.154, 8.455], [8.189, 9.049, 8.79], [7.933, 4.082, 4.855], [1.471, 6.597, 6.106], [10.184, 3.743, 5.692], [6.942, 6.337, 6.129], [5.874, 8.683, 6.596], [8.731, 1.939, 7.1], [2.236, 9.55, 7.546], [8.54, 8.128, 6.068]], "Si": [[9.874, 4.864, 0.398], [5.007, 0.932, 5.872], [3.185, 1.605, 10.498], [1.877, 0.036, 5.523], [7.752, 3.653, 2.4], [3.209, 9.498, 0.763], [3.512, 8.208, 5.817], [5.064, 6.512, 2.251], [4.676, 3.91, 8.693], [0.003, 1.617, 9.408], [5.478, 3.837, 4.701], [10.801, 9.939, 1.03], [1.681, 9.067, 3.306], [2.014, 1.044, 2.427], [10.411, 0.569, 3.778], [2.079, 6.388, 2.056], [8.153, 0.028, 10.403], [9.948, 8.945, 4.248], [1.25, 3.74, 10.516], [3.61, 5.268, 6.971], [8.989, 6.297, 2.573], [2.81, 2.61, 4.695], [5.846, 2.694, 0.553], [6.871, 5.835, 0.04], [8.017, 10.564, 6.745], [7.671, 1.67, 4.582], [4.72, 9.35, 3.565], [5.339, 0.742, 2.599], [2.684, 1.867, 7.772], [8.96, 8.0, 0.278], [9.826, 1.801, 1.121], [4.601, 10.436, 8.856], [4.015, 6.297, 10.45], [7.899, 9.903, 2.596], [3.462, 5.728, 4.525], [5.996, 8.96, 0.308], [0.16, 3.6, 3.132], [1.038, 7.184, 10.645]]}}, "run_times": ["melt and quenches on learned NEPs in LAMMPS, and an anneal on PET-MAD-S 1.6, 6 runs (109 to 111 atoms): 5,133 to 5,765 s each on 4 vCPUs (AMD EPYC).", "r²SCAN+rVV10 relaxation in VASP, 6 runs (109 to 111 atoms): 401 to 1,188 s each on 16 vCPUs (AMD EPYC, Intel Xeon).", "r²SCAN response to a field in VASP, 3 runs (109 atoms): 863 to 2,049 s each on 16 vCPUs (AMD EPYC, Intel Xeon).", "a step, with no result: 9,388 s on 16 vCPUs (AMD EPYC).", "r²SCAN+rVV10 elastic constants in VASP, 6 runs (109 to 111 atoms): 977 to 1,492 s each on 16 vCPUs (AMD EPYC).", "HSE06 levels in VASP, 4 runs (109 atoms): 80 to 166 s each on 16 vCPUs (AMD EPYC, Intel Xeon).", "r²SCAN optical spectrum in VASP, 4 runs (109 atoms): 394 to 432 s each on 16 vCPUs (AMD EPYC, Intel Xeon).", "r²SCAN+rVV10 force constants in VASP, with no result: 382 s on 16 vCPUs (Intel Xeon).", "r²SCAN+rVV10 force constants in VASP (109 atoms): 1,314 s on 16 vCPUs (AMD EPYC).", "r²SCAN response to a field in VASP, with no result: 187 s on 16 vCPUs (AMD EPYC)."]}